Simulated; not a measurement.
{"material": "amorphous SiO₂/largely crystalline HfO₂ with an oxide layer of 75% Ta and 25% Y", "family": "dipole layers between amorphous silica and largely crystalline hafnia", "design": {"dopant": "Ta", "codopant": "Y", "share": 25}, "added_cations_1e14_per_cm2": {"Ta": 5.44, "Y": 1.81}, "method": "Learned potentials made this structure. NEP89 quenched the two films, and PET-MAD relaxed them, and then, with every mass set to 25 u, melted the middle of the stack at 5000 K, held it at 3200 K for 4.5 ps, cooled it to 1400 K in 9 ps and then to 100 K, and relaxed it. r²SCAN at 500 eV (PAW, Γ point, dipole correction) then relaxed it for up to 12 steps, towards 0.12 eV/Å. Atoms tagged 0 stayed where the potentials put them, and those tagged 2 moved as one body. The undoped stacks' and crystalline oxides' values were calculated beforehand in the DFT code, with the same PAW files. A threshold shift is the vacuum step of a blank, which is the same stack with a layer of HfO₂, less this stack's.", "check_against_measurements": "This method missed its check: for six elements, differences between mean shifts were 0.32 V off, where 0.25 was allowed and predicting no change gives 0.44. That supports a large change's direction, and not its size. The other quantities are unchecked. Measured with Y alone, in other stacks: −0.14 V for 0.1 nm of its oxide, and −0.22 V for 0.7 nm (Zheng et al., IEEE Transactions on Electron Devices, 2022).", "limits": "There is no silicon channel, gate metal or fixed charge, and the layer was put at the interface by hand. The potentials have no explicit long-range electrostatics. PET-MAD's energies favour large dipoles more than r²SCAN's do, so it probably exaggerates differences between layers. The slab's free faces can set its gap. The melt's height is fixed by an assumed volume for each oxide, which the added thickness mostly repeats.", "note": "This is one small glass. Its step scatters from glass to glass by 0.6 to 1.2 V, depending on the layer, so only the mean of many is a prediction. A state's shares are as the DFT code divides it among the atoms, and another division would give other shares.", "zero_of_the_shifts": "The blank only adds HfO₂ to HfO₂, which should shift nothing, yet its vacuum step lies 0.26 ± 0.05 V from that of the stack with no layer, for an unknown cause. So the zero of these shifts is unsure by about that much, and those from the blank were mostly more negative than the measured ones. This layer's mean shift is negative from the blank and positive from the stack with no layer, so the calculation doesn't show which way it moves a threshold.", "threshold_shift_of_all_cells_V": {"mean": -0.207, "standard_error": 0.069, "cells": 126, "mean_from_the_stack_with_no_layer": 0.056}, "r2SCAN": {"vacuum_step_hafnia_less_silica_eV": -2.085, "slab_gap_eV": 3.613, "highest_filled_state_shares": {"O": 0.95, "Si": 0.03, "Hf": 0.0, "Ta": 0.01, "Y": 0.01}, "lowest_empty_state_shares": {"O": 0.34, "Si": 0.0, "Hf": 0.11, "Ta": 0.55, "Y": 0.0}, "threshold_shift_V": 0.671, "largest_force_left_eV_per_angstrom": 0.064, "dopants": {"Ta": {"effective_coordination_number": 5.42, "oxygen_bond_angstrom": 1.969, "share_of_its_oxygens_on_Si": 0.25, "share_of_its_oxygens_on_Hf": 0.72}, "Y": {"effective_coordination_number": 4.33, "oxygen_bond_angstrom": 2.221, "share_of_its_oxygens_on_Si": 0.55, "share_of_its_oxygens_on_Hf": 0.45}}, "Si_O_Si_bridges": 41, "oxygens_on_one_Si": 14, "O_O_bonds": 0}, "structure_from_the_learned_potentials": {"cell_angstrom": [10.5, 10.5, 30.0], "elements": "O O O O O Si Si O Si Si Si O Si Si O O O Si O Si Si O O Si Si Si O O O O O Si O O O O O O O O Si O O O Si O O O O O O O O Si O O O Si Si O Si Si Si O Si O Si O O O O O Hf O O O Hf O Hf O O O O O O O Hf O O O Hf Hf O O O O Hf O O O O O O Hf Hf O Hf O Hf O O Hf O O Hf Hf O O Hf O Hf O Hf O Hf O Hf O O Hf O Hf O O Hf O O O O O O O Hf Hf O O O Ta O O Ta O O O O Ta Ta O Ta O Y O Y O O O Ta O O O", "tags": "10101100000011110010110100110001001100111010000101011100101101001011011021122222121211221221222121211111111222211122211221121112221212122121121111111111111111111111111111", "positions_angstrom": [[8.485, 7.578, 10.967], [6.463, 9.793, 5.43], [7.434, 2.774, 13.181], [7.145, 3.904, 5.811], [5.248, 6.568, 14.757], [9.421, 0.892, 9.234], [5.062, 9.721, 6.268], [4.737, 3.018, 6.354], [2.286, 0.317, 6.348], [1.471, 7.931, 7.617], [6.609, 5.971, 8.704], [3.157, 4.156, 8.084], [1.809, 5.93, 12.083], [10.144, 7.281, 13.629], [1.375, 8.316, 9.228], [2.119, 4.912, 13.273], [5.326, 6.929, 8.329], [5.747, 4.28, 6.546], [3.338, 9.427, 13.805], [3.699, 2.698, 7.544], [1.368, 9.711, 10.106], [4.501, 1.201, 11.213], [3.79, 0.089, 5.712], [4.689, 5.674, 15.987], [8.681, 3.822, 6.379], [6.807, 9.943, 8.698], [10.342, 10.312, 10.003], [2.73, 7.271, 12.321], [4.597, 8.189, 6.159], [6.177, 4.528, 8.097], [0.676, 4.201, 8.723], [3.521, 1.508, 10.005], [8.748, 3.639, 7.999], [8.982, 10.395, 5.491], [0.22, 6.476, 12.278], [6.815, 5.78, 10.28], [1.889, 9.407, 7.06], [8.011, 6.479, 7.983], [9.662, 2.33, 9.963], [7.768, 0.664, 9.279], [2.151, 4.169, 9.433], [4.516, 2.015, 8.763], [10.223, 3.395, 13.802], [9.978, 0.842, 7.707], [9.97, 1.032, 6.092], [5.452, 10.163, 7.808], [8.366, 7.775, 5.668], [2.49, 2.782, 10.216], [2.732, 6.909, 7.365], [1.653, 9.527, 11.69], [0.962, 0.732, 5.484], [5.12, 1.054, 14.176], [2.539, 0.242, 9.62], [2.161, 8.653, 12.946], [9.45, 2.54, 5.732], [2.49, 1.681, 7.222], [6.303, 7.805, 12.394], [7.912, 9.303, 6.009], [7.277, 8.636, 11.344], [6.471, 8.989, 9.952], [9.066, 6.73, 6.723], [8.235, 5.967, 11.068], [4.341, 6.862, 7.019], [4.889, 5.607, 6.114], [4.467, 10.126, 14.722], [9.337, 5.275, 6.041], [9.71, 3.805, 9.281], [7.582, 10.043, 12.031], [0.046, 7.358, 7.053], [2.129, 5.352, 10.564], [9.261, 4.941, 10.341], [7.828, 9.237, 7.643], [9.546, 9.361, 23.03], [1.493, 0.966, 18.658], [3.629, 4.89, 18.832], [0.159, 0.611, 22.75], [6.878, 7.611, 24.12], [5.727, 2.361, 24.56], [4.287, 2.359, 23.04], [2.918, 9.353, 24.502], [8.837, 9.294, 20.892], [0.474, 5.862, 24.566], [1.691, 6.109, 20.306], [5.727, 5.864, 24.56], [8.188, 4.139, 15.659], [9.393, 7.887, 18.668], [6.879, 4.112, 24.126], [2.917, 5.856, 24.514], [4.052, 0.481, 19.122], [0.16, 4.109, 22.753], [9.544, 2.361, 23.032], [2.434, 7.922, 20.482], [2.881, 0.61, 22.555], [5.407, 4.109, 22.744], [2.918, 2.352, 24.519], [3.954, 0.188, 16.172], [9.545, 5.861, 23.029], [1.406, 2.46, 20.68], [0.475, 2.358, 24.57], [6.769, 5.808, 20.668], [3.745, 2.364, 17.671], [6.02, 4.072, 19.14], [9.838, 8.572, 16.422], [4.713, 2.273, 15.862], [7.13, 4.287, 17.292], [1.205, 4.18, 18.888], [0.194, 9.476, 18.011], [5.408, 7.607, 22.734], [4.29, 5.857, 23.039], [2.884, 7.597, 22.554], [8.166, 2.365, 24.498], [8.283, 7.348, 20.28], [6.752, 2.227, 20.509], [4.169, 5.806, 20.982], [1.627, 7.606, 24.139], [1.625, 4.106, 24.146], [8.135, 4.111, 22.541], [5.566, 5.94, 17.37], [1.992, 6.016, 18.109], [8.134, 0.615, 22.541], [6.875, 0.612, 24.123], [6.498, 0.191, 19.205], [2.495, 0.808, 20.471], [8.166, 9.362, 24.49], [2.571, 4.204, 20.448], [9.499, 0.56, 18.807], [8.203, 0.633, 20.346], [2.882, 4.099, 22.562], [0.476, 9.359, 24.567], [4.292, 9.358, 23.032], [9.298, 2.389, 20.843], [1.627, 0.607, 24.141], [10.012, 6.118, 14.79], [0.163, 7.612, 22.745], [7.883, 4.073, 20.425], [5.727, 9.361, 24.553], [8.167, 5.865, 24.492], [1.423, 9.607, 20.58], [8.137, 7.609, 22.538], [6.432, 7.818, 19.407], [9.274, 5.69, 20.877], [5.405, 0.611, 22.738], [0.012, 2.554, 18.967], [5.055, 9.219, 19.19], [3.918, 7.5, 18.939], [1.199, 10.331, 16.42], [0.87, 8.347, 13.906], [6.762, 7.69, 14.245], [3.082, 5.725, 16.281], [5.322, 4.171, 15.703], [2.048, 1.42, 16.792], [0.588, 2.597, 16.876], [7.642, 6.939, 15.799], [8.654, 7.982, 13.663], [2.764, 2.532, 15.319], [5.268, 5.966, 19.417], [8.553, 4.056, 13.819], [1.561, 8.023, 18.463], [5.367, 1.984, 19.116], [0.347, 5.768, 17.035], [6.315, 1.193, 12.254], [6.247, 2.256, 17.369], [1.216, 4.4, 15.086], [4.129, 9.22, 20.917], [8.096, 5.844, 18.163], [4.035, 2.5, 20.649], [9.25, 6.855, 16.845], [8.057, 5.493, 12.623], [5.834, 9.208, 14.877], [8.632, 3.407, 18.597]]}, "structure_after_r2SCAN": {"cell_angstrom": [10.5, 10.5, 30.0], "elements": "O O O O O Si Si O Si Si Si O Si Si O O O Si O Si Si O O Si Si Si O O O O O Si O O O O O O O O Si O O O Si O O O O O O O O Si O O O Si Si O Si Si Si O Si O Si O O O O O Hf O O O Hf O Hf O O O O O O O Hf O O O Hf Hf O O O O Hf O O O O O O Hf Hf O Hf O Hf O O Hf O O Hf Hf O O Hf O Hf O Hf O Hf O Hf O O Hf O Hf O O Hf O O O O O O O Hf Hf O O O Ta O O Ta O O O O Ta Ta O Ta O Y O Y O O O Ta O O O", "tags": "10101100000011110010110100110001001100111010000101011100101101001011011021122222121211221221222121211111111222211122211221121112221212122121121111111111111111111111111111", "positions_angstrom": [[8.605, 7.529, 10.827], [6.463, 9.793, 5.43], [7.721, 2.769, 12.922], [7.145, 3.904, 5.811], [5.662, 6.056, 14.491], [9.456, 0.862, 9.24], [5.062, 9.721, 6.268], [4.737, 3.018, 6.354], [2.286, 0.317, 6.348], [1.471, 7.931, 7.617], [6.609, 5.971, 8.704], [3.157, 4.156, 8.084], [2.042, 5.832, 11.94], [10.453, 7.084, 13.533], [1.388, 8.299, 9.224], [2.408, 4.778, 13.08], [5.326, 6.929, 8.329], [5.747, 4.28, 6.546], [3.688, 9.191, 13.552], [3.699, 2.698, 7.544], [1.421, 9.677, 10.112], [4.601, 1.229, 11.202], [3.79, 0.089, 5.712], [5.14, 5.139, 15.707], [8.681, 3.822, 6.379], [6.807, 9.943, 8.698], [10.403, 10.306, 10.008], [2.983, 7.153, 12.106], [4.597, 8.189, 6.159], [6.177, 4.528, 8.097], [0.676, 4.201, 8.723], [3.564, 1.49, 10.023], [8.748, 3.639, 7.999], [8.982, 10.395, 5.491], [0.461, 6.356, 12.131], [6.819, 5.767, 10.279], [1.889, 9.407, 7.06], [8.011, 6.479, 7.983], [9.677, 2.304, 9.961], [7.781, 0.663, 9.298], [2.166, 4.109, 9.39], [4.516, 2.015, 8.763], [10.524, 3.226, 13.349], [9.978, 0.842, 7.707], [9.97, 1.032, 6.092], [5.452, 10.163, 7.808], [8.366, 7.775, 5.668], [2.475, 2.726, 10.193], [2.732, 6.909, 7.365], [1.725, 9.414, 11.684], [0.962, 0.732, 5.484], [5.602, 0.616, 13.955], [2.612, 0.196, 9.653], [2.413, 8.484, 12.809], [9.45, 2.54, 5.732], [2.49, 1.681, 7.222], [6.522, 7.776, 12.314], [7.912, 9.303, 6.009], [7.448, 8.623, 11.265], [6.514, 8.988, 9.955], [9.066, 6.73, 6.723], [8.249, 5.953, 11.031], [4.341, 6.862, 7.019], [4.889, 5.607, 6.114], [4.896, 9.705, 14.474], [9.337, 5.275, 6.041], [9.719, 3.772, 9.273], [7.847, 10.011, 11.922], [0.046, 7.358, 7.053], [2.287, 5.328, 10.422], [9.244, 4.85, 10.388], [7.828, 9.237, 7.643], [9.938, 8.721, 22.708], [1.927, 0.374, 18.341], [4.049, 4.278, 18.523], [0.55, -0.029, 22.428], [7.269, 6.971, 23.799], [6.118, 1.721, 24.238], [4.678, 1.719, 22.718], [3.31, 8.713, 24.181], [9.231, 8.668, 20.582], [0.865, 5.222, 24.244], [2.099, 5.489, 19.966], [6.118, 5.224, 24.238], [8.717, 3.758, 15.453], [9.848, 7.286, 18.408], [7.27, 3.472, 23.804], [3.308, 5.216, 24.192], [4.47, -0.149, 18.804], [0.551, 3.469, 22.432], [9.935, 1.721, 22.711], [2.849, 7.295, 20.149], [3.272, -0.03, 22.233], [5.798, 3.469, 22.422], [3.309, 1.712, 24.197], [4.314, -0.233, 15.896], [9.936, 5.221, 22.707], [1.809, 1.832, 20.369], [0.866, 1.718, 24.248], [7.168, 5.18, 20.403], [4.144, 1.809, 17.424], [6.433, 3.469, 18.852], [10.263, 7.997, 16.182], [5.092, 1.801, 15.607], [7.56, 3.698, 17.023], [1.626, 3.558, 18.551], [0.664, 8.887, 17.737], [5.799, 6.967, 22.413], [4.681, 5.217, 22.718], [3.275, 6.957, 22.232], [8.557, 1.725, 24.176], [8.689, 6.711, 19.965], [7.153, 1.599, 20.198], [4.555, 5.195, 20.674], [2.018, 6.966, 23.817], [2.016, 3.466, 23.824], [8.526, 3.471, 22.219], [5.997, 5.387, 17.106], [2.41, 5.404, 17.775], [8.525, -0.025, 22.219], [7.266, -0.028, 23.802], [6.904, -0.427, 18.874], [2.908, 0.19, 20.146], [8.557, 8.722, 24.169], [2.972, 3.581, 20.113], [9.932, -0.048, 18.516], [8.606, 0.002, 20.02], [3.273, 3.459, 22.24], [0.867, 8.719, 24.245], [4.682, 8.718, 22.71], [9.694, 1.762, 20.528], [2.018, -0.033, 23.82], [10.251, 5.762, 14.516], [0.554, 6.972, 22.423], [8.281, 3.455, 20.122], [6.118, 8.721, 24.231], [8.558, 5.225, 24.171], [1.821, 8.987, 20.21], [8.528, 6.969, 22.216], [6.826, 7.202, 19.158], [9.681, 5.053, 20.573], [5.796, -0.029, 22.416], [0.412, 1.942, 18.645], [5.464, 8.585, 18.848], [4.324, 6.884, 18.619], [1.646, 9.746, 16.132], [1.225, 8.066, 13.857], [7.137, 7.264, 14.05], [3.535, 5.143, 15.99], [5.814, 3.652, 15.424], [2.452, 0.856, 16.492], [0.938, 1.974, 16.566], [8.01, 6.525, 15.632], [8.988, 7.818, 13.573], [3.146, 2.101, 15.065], [5.684, 5.352, 19.129], [8.915, 3.975, 13.597], [2.001, 7.403, 18.129], [5.777, 1.358, 18.804], [0.775, 5.18, 16.663], [6.59, 1.188, 11.96], [6.655, 1.683, 17.068], [1.6, 3.886, 14.759], [4.537, 8.595, 20.59], [8.507, 5.26, 17.951], [4.441, 1.872, 20.342], [9.645, 6.288, 16.602], [8.094, 5.549, 12.631], [6.134, 8.7, 14.824], [9.033, 2.794, 18.286]]}, "run_times": ["melt and quench of 2 cells with the learned potential PET-MAD, 64 runs (170 atoms): 2,291 to 6,774 s each on 4 vCPUs (AMD EPYC, Intel Xeon).", "r²SCAN relaxation, 128 runs (170 atoms): 118 to 1,296 s each on 16 vCPUs (AMD EPYC, Intel Xeon).", "HSE06 single point, 4 runs (170 atoms): 442 to 1,157 s each on 16 vCPUs (AMD EPYC)."]}